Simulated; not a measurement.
{"formula": "NiSeO4·H2O", "space_group": "C2/c", "property": "relaxed structure and formation energy", "method": {"name": "r²SCAN+U (U = 2.4 eV on Ni)", "program": "dft", "known_error": "On oxides and halides with a U in our tests, it missed measured formation enthalpies by 0.03 eV per atom and volumes by 1% on average. Its competing phases and elements may have used any of our builds. Put on one zero, their energies agreed within 0.13 meV per atom in nine of ten, but about one magnetic run in fifty ended in another state."}, "notes": ["A learned potential took the relaxation's first steps, and DFT finished it. No distortion of lower symmetry was looked for, except any that an order of spins or orbitals brings, so the crystal may be unstable against one.", "The hull is built from a list of measured and predicted phases of these elements, in the same method. Most of those were relaxed by a learned potential and then loosely by DFT, which in a few left the potential's cell as it was.", "The energies of the metals with a U, and of O₂, F₂ and Cl₂, each have a shift that is fitted to measured formation enthalpies.", "The formation energy leaves out zero-point energy, which matters with so much hydrogen.", "A label such as O1 counts that element's sites, in the structure's order.", "The formation energy is relative to Ni's fitted energy, H₂ molecules, trigonal Se and O₂'s fitted energy.", "The relaxed crystal is itself among the listed phases, one from the Materials Project.", "Its gap is called direct or indirect in the zone of the magnetic cell, which is twice as large as the crystal's primitive cell and folds its bands.", "In our tests on oxides of divalent Mn or Ni, the gap in r²SCAN with a U was mostly too narrow, by up to 1.8 eV.", "r²SCAN+U can choose the wrong magnetic order, or give one to a crystal that really has none."], "caution": "Some of these results are doubtful; see the notes after them.", "structure": {"cell": {"a": 6.925, "b": 8.039, "c": 7.558, "beta": 117.49}, "sites": [["Ni", "4a", 0, 0, 0], ["H", "8f", 0.1295, 0.1973, 0.2995], ["Se", "4e", 0, 0.6656, 0.25], ["O", "4e", 0, 0.1237, 0.25], ["O", "8f", 0.1229, 0.2165, 0.6523], ["O", "8f", 0.1851, 0.4489, 0.9256]], "relaxed_in": "r²SCAN+U (U = 2.4 eV on Ni)", "before_relaxation": {"source": "a calculated one from the Materials Project", "space_group": "C2/c", "cell": {"a": 6.879, "b": 8.038, "c": 7.494, "beta": 117.22}, "sites": [["Ni", "4a", 0, 0, 0], ["H", "8f", 0.1311, 0.1969, 0.3002], ["Se", "4e", 0, 0.666, 0.25], ["O", "4e", 0, 0.1234, 0.25], ["O", "8f", 0.1255, 0.2152, 0.6518], ["O", "8f", 0.1865, 0.4483, 0.9286]]}}, "values": {"formation_energy_eV_per_atom": -1.056, "energy_above_hull_meV_per_atom": 0, "band_gap_eV": 3.84, "gap_is_direct": false, "least_direct_gap_eV": 3.87, "density_g_per_cm3": 3.91, "volume_Å3_per_atom": 10.37, "magnetic_order": "antiferromagnetic", "kind_of_order_is_decided_in_this_method": true, "net_moment_μB_per_formula_unit": 0.0, "dimensions_of_bonding": 3, "is_polar": false, "nearest_neighbours_Å": {"H–O": 0.99, "Se–O": 1.64, "Ni–O": 2.03}, "neighbours": {"Ni": "6 O (2 at 2.03, 2 at 2.04 and 2 at 2.14 Å) [NiO₆ octahedron, angles 84 to 96°]", "H": "1 O at 0.99 Å, facing 1 O at 1.73 Å (O–H···O 163°)", "Se": "4 O (2 at 1.64 and 2 at 1.66 Å) [SeO₄ tetrahedron]", "O1": "2 H at 0.99 Å (107° apart) and 2 Ni at 2.14 Å (Ni–O–Ni 124°)", "O2": "1 Se at 1.66 Å and 1 Ni at 2.04 Å (Se–O–Ni 125°)", "O3": "1 Se at 1.64 Å and 1 Ni at 2.03 Å (Se–O–Ni 133°)"}, "shortest_distances_of_other_pairs_Å": {"Ni–Ni": 3.78}, "lowest_mixture_of_other_formulas": [{"formula": "NiSeO4", "space_group": "Cmcm", "share_of_atoms": 0.667, "formation_energy_eV_per_atom": -0.986, "structure_is_from": "the Materials Project"}, {"formula": "H2O", "space_group": "Cmc2_1", "share_of_atoms": 0.333, "formation_energy_eV_per_atom": -1.094, "structure_is_from": "the Materials Project"}], "energy_above_that_mixture_meV_per_atom": -34}, "measured": ["Measured: density 3.932 g/cm³ (298 K, X-ray density, X-ray powder diffraction)."], "notes_on_the_results": {"notes": ["Through its 6 O, Ni shares corners with 2 Ni (Ni–O–Ni 124°) and 4 Se. Through its 4 O, Se shares corners with 4 Ni.", "Learned potentials relaxed some other structures of this formula and put them higher, and DFT didn't calculate them, so one may still be lower.", "Occupations of the d shells' natural orbitals, out of 1 for each spin, with U = 2.4 eV on Ni: Ni, majority 1.00 × 3, 0.99 × 2 and minority 1.00 × 2, 0.99, 0.13, 0.11."]}, "run_times": {"relaxation_and_ground_state": ["r²SCAN+U single point, 16 runs: from 5 s (18 atoms, 36 k-points, light settings) to 79 s (18 atoms, 240 k-points, spin-polarised) on 4 vCPUs, summing to 6.5 min.", "r²SCAN+U single point (36 atoms, 120 k-points, spin-polarised): 94 s on 16 vCPUs (Intel Xeon).", "r²SCAN+U relaxation (18 atoms, 48 k-points, spin-polarised, 7 steps): 16 s on 16 vCPUs (Intel Xeon).", "r²SCAN+U single point with band energies (36 atoms, 120 k-points, bands at 75 k-points, spin-polarised): 46 s on 16 vCPUs (Intel Xeon).", "r²SCAN+U single point with band energies (36 atoms, 120 k-points, bands at 21 k-points, spin-polarised): 64 s on 4 vCPUs (AMD EPYC 9R45).", "Together these used 72 vCPU-minutes."]}}